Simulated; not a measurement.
{"formula": "Y2S3", "space_group": "P2_1/m", "property": "spin–orbit splittings at the band edges", "method": {"name": "r²SCAN with spin–orbit coupling", "program": "dft", "known_error": "In our tests on 11 semiconductors with no atom heavier than tellurium, r²SCAN's split-off energies were typically 5% under the measured ones (in Carrier and Wei, arXiv:cond-mat/0403409), while its gaps are usually too narrow, and its spin splittings have had only one test against measurement (Sakano et al., arXiv:1205.3005)."}, "notes": ["The bands, and so the gap, were made self-consistent with spin–orbit coupling, with no atom moved.", "The crystal has an inversion, which with time reversal keeps every level twofold, so no band's spins are split.", "The remaining notes are on the crystal's structure and ground state.", "A crystal with this formula and space group has been made, but this one began from another, predicted structure, and needn't have the same arrangement of atoms.", "The gap in r²SCAN is typically 20 to 30% too narrow, by our tests."], "caution": "The crystal's structure or ground state is in some doubt; see the notes after the results.", "structure": {"cell": {"a": 11.019, "b": 3.946, "c": 11.288, "beta": 108.66}, "sites": [["Y", "2e", 0.0441, 0.25, 0.1899], ["Y", "2e", 0.1612, 0.25, 0.5838], ["Y", "2e", 0.4327, 0.25, 0.3315], ["Y", "2e", 0.6826, 0.25, 0.0036], ["S", "2e", 0.1106, 0.25, 0.9622], ["S", "2e", 0.3984, 0.25, 0.5634], ["S", "2e", 0.477, 0.25, 0.1128], ["S", "2e", 0.7452, 0.25, 0.7768], ["S", "2e", 0.8094, 0.25, 0.2509], ["S", "2e", 0.9185, 0.25, 0.5982]], "relaxed_in": "r²SCAN", "starting_structure": "a guess, made by putting other elements into another crystal's structure, and relaxing or resizing it with learned potentials"}, "values": {"r²SCAN_gap_without_the_coupling_eV": 1.5, "r²SCAN_gap_with_the_coupling_eV": 1.49, "valence_top_at": "Γ", "conduction_bottom_at": "Γ", "valence_spin_splitting_meV": 0, "valence_spin_splitting_coefficient_α_eV_Å": 0, "conduction_spin_splitting_meV": 0, "conduction_spin_splitting_coefficient_α_eV_Å": 0}, "measured": ["Measured on Y2S3 (monoclinic, P21/m): band gap 2.58 eV."], "ground_state": {"method": "r²SCAN", "program": "dft", "energy_above_hull_meV_per_atom": 16, "magnetic_order": "none"}, "notes_on_the_results": {"notes": ["Without the coupling, neither edge is a threefold level that lies clear of the other bands, so no split-off energy is given.", "The remaining notes are on the crystal's structure and ground state.", "The crystal lies 16 meV per atom above another structure of this formula, one built by analogy with a form of Tm₂S₃, in space group Ia-3."]}, "run_times": {"this_property": ["r²SCAN+SOC single point with band energies (20 atoms, 20 k-points, with a search for the band edges over many further k-points): 18 s on 16 vCPUs (AMD EPYC)."]}}